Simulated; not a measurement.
{"formula": "Bi2Te2BrCl", "space_group": "P3m1", "property": "spin–orbit splittings at the band edges", "method": {"name": "r²SCAN with spin–orbit coupling", "program": "dft", "known_error": "In our tests on 11 semiconductors with no atom heavier than tellurium, r²SCAN's split-off energies were typically 5% under the measured ones (in Carrier and Wei, arXiv:cond-mat/0403409), while its gaps are usually too narrow, and its spin splittings have had only one test against measurement (Sakano et al., arXiv:1205.3005)."}, "notes": ["The bands, and so the gap, were made self-consistent with spin–orbit coupling, with no atom moved.", "Coordinates of k are in the reciprocal axes of the conventional cell.", "The remaining notes are on the crystal's structure and ground state.", "The ground state's two gaps alone don't show whether spin–orbit coupling has inverted the bands.", "Without spin–orbit coupling, the gap in r²SCAN+rVV10 of a compound of Pb, Bi or Po can be far wider than the real one, as it is in PbTe and Bi₂Te₃.", "With spin–orbit coupling a gap in r²SCAN+rVV10 is usually too narrow, unless the bands are inverted, so it needn't be nearer the real one than the gap without."], "caution": "Some of these results are doubtful; see the notes after them.", "values": {"r²SCAN_gap_without_the_coupling_eV": 1.47, "r²SCAN_gap_with_the_coupling_eV": 0.54, "valence_top_at": "near k = (0.03, 0.02, 0)", "conduction_bottom_at": "near k = (0.01, 0.01, 0)", "valence_spin_splitting_meV": 170, "conduction_spin_splitting_meV": 110, "conduction_spin_splitting_coefficient_α_eV_Å": 1.9}, "structure": {"cell": {"a": 4.269, "c": 12.949}, "sites": [["Bi", "1a", 0, 0, 0], ["Bi", "1b", "1/3", "2/3", 0.486], ["Te", "1a", 0, 0, 0.3516], ["Te", "1b", "1/3", "2/3", 0.8655], ["Br", "1c", "2/3", "1/3", 0.6312], ["Cl", "1c", "2/3", "1/3", 0.1282]], "relaxed_in": "r²SCAN+rVV10", "starting_structure": "a calculated one from the Open Quantum Materials Database"}, "ground_state": {"method": "r²SCAN+rVV10", "program": "dft", "energy_above_hull_meV_per_atom": 0, "magnetic_order": "none"}, "notes_on_the_results": {"notes": ["In so narrow a gap the coupling may have inverted the bands, which this calculation doesn't check.", "Without the coupling, neither edge is a threefold level that lies clear of the other bands, so no split-off energy is given.", "Spins at the valence edge: the band's two branches lie 168 meV apart. The edge lies 0.067 Å⁻¹ from Γ, where time reversal makes them meet, and 103 meV higher than the band there. The mean of the two branches is higher at the edge too, and without the coupling the edge already lies 0.09 Å⁻¹ from Γ. So it has been moved by something besides the splitting, and no linear coefficient describes it. Close to Γ the band's branches part by 2αk, with α of 2.00 eV Å across [0 0 1] and next to nothing along it, which doesn't count as the edge's.", "Spins at the conduction edge: the band's two branches lie 113 meV apart. The edge lies 0.031 Å⁻¹ from Γ, where time reversal makes them meet, and 35 meV lower than the band there. Near Γ they part by 2αk, with a linear coefficient α of 1.95 eV Å across [0 0 1] and next to nothing along it. The spins circle round the point at right angles to k, in Rashba's pattern. Their component along any one axis makes up at most 50% of their squared length, with each direction of k weighted by its splitting squared. Rashba's pattern makes up 100% of the spins' squared length, with the same weights."]}, "run_times": {"this_property": ["r²SCAN single point, 2 runs (6 atoms): 7 s (225 k-points) and 8 s (54 k-points) on 4 vCPUs.", "r²SCAN single point with band energies, 4 runs (6 atoms, 54 k-points): from 7 s (bands at 21 k-points) to 16 s (bands at 57 k-points) on 4 vCPUs, summing to 49 s.", "r²SCAN+SOC single point with band energies (6 atoms, 54 k-points, with a search for the band edges over many further k-points): 16 s on 16 vCPUs (Intel Xeon).", "Together these used 8.5 vCPU-minutes."]}}